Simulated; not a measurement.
{"material": "amorphous SiO₂/largely crystalline HfO₂ with an oxide layer of 50% Mg and 50% Zr", "family": "dipole layers between amorphous silica and largely crystalline hafnia", "design": {"dopant": "Zr", "codopant": "Mg", "share": 50}, "added_cations_1e14_per_cm2": {"Mg": 3.63, "Zr": 3.63}, "method": "Learned potentials made this structure. NEP89 quenched the two films, and PET-MAD relaxed them, and then, with every mass set to 25 u, melted the middle of the stack at 5000 K, held it at 3200 K for 4.5 ps, cooled it to 1400 K in 9 ps and then to 100 K, and relaxed it. r²SCAN at 500 eV (PAW, Γ point, dipole correction) then relaxed it for up to 12 steps, towards 0.12 eV/Å. Atoms tagged 0 stayed where the potentials put them, and those tagged 2 moved as one body. The undoped stacks' and crystalline oxides' values were calculated beforehand in the DFT code, with the same PAW files. A threshold shift is the vacuum step of a blank, which is the same stack with a layer of HfO₂, less this stack's.", "check_against_measurements": "This method missed its check: for six elements, differences between mean shifts were 0.32 V off, where 0.25 was allowed and predicting no change gives 0.44. That supports a large change's direction, and not its size. The other quantities are unchecked. No measured shift was compared for Zr.", "limits": "There is no silicon channel, gate metal or fixed charge, and the layer was put at the interface by hand. The potentials have no explicit long-range electrostatics. PET-MAD's energies favour large dipoles more than r²SCAN's do, so it probably exaggerates differences between layers. The slab's free faces can set its gap. The melt's height is fixed by an assumed volume for each oxide, which the added thickness mostly repeats.", "note": "This is one small glass. Its step scatters from glass to glass by 0.6 to 1.2 V, depending on the layer, so only the mean of many is a prediction. A state's shares are as the DFT code divides it among the atoms, and another division would give other shares.", "zero_of_the_shifts": "The blank only adds HfO₂ to HfO₂, which should shift nothing, yet its vacuum step lies 0.26 ± 0.05 V from that of the stack with no layer, for an unknown cause. So the zero of these shifts is unsure by about that much, and those from the blank were mostly more negative than the measured ones. This layer's mean shift is negative from the blank and positive from the stack with no layer, so the calculation doesn't show which way it moves a threshold.", "threshold_shift_of_all_cells_V": {"mean": -0.186, "standard_error": 0.068, "cells": 127, "mean_from_the_stack_with_no_layer": 0.075}, "r2SCAN": {"vacuum_step_hafnia_less_silica_eV": -2.087, "slab_gap_eV": 1.533, "highest_filled_state_shares": {"O": 0.93, "Si": 0.07, "Hf": 0.0, "Zr": 0.0, "Mg": 0.0}, "lowest_empty_state_shares": {"O": 0.32, "Si": 0.01, "Hf": 0.09, "Zr": 0.57, "Mg": 0.01}, "threshold_shift_V": 0.567, "largest_force_left_eV_per_angstrom": 0.113, "dopants": {"Mg": {"effective_coordination_number": 4.38, "oxygen_bond_angstrom": 2.048, "share_of_its_oxygens_on_Si": 0.5, "share_of_its_oxygens_on_Hf": 0.56}, "Zr": {"effective_coordination_number": 4.9, "oxygen_bond_angstrom": 2.076, "share_of_its_oxygens_on_Si": 0.21, "share_of_its_oxygens_on_Hf": 0.79}}, "Si_O_Si_bridges": 42, "oxygens_on_one_Si": 12, "O_O_bonds": 0}, "structure_from_the_learned_potentials": {"cell_angstrom": [10.5, 10.5, 29.0], "elements": "O Si O Si O O O Si O O Si Si O O Si Si O Si O Si O O O O O O Si O O Si Si O Si O O O O O O O O O Si O Si Si Si Si O O O O O O O O Si Si O O O O Si Si O O Si O O O O Si O O Hf O Hf O O O O O O O Hf Hf O Hf O O O O O O O O O O O Hf O Hf O O O Hf Hf O Hf O Hf O O O O Hf O O O O O Hf Hf Hf O Hf O Hf O O O O O Hf Hf O Hf Hf Hf O Hf O Hf O O O O Zr Mg O Mg O O O O Zr Mg O Zr O O Zr Mg O", "tags": "10011010111001110001011000111001110010000001100101111000100010110011111012112111111111122212211122222221211122212221212122211111222121122221112211111111111111111111", "positions_angstrom": [[9.4, 0.327, 17.597], [8.084, 5.656, 6.844], [2.458, 1.23, 8.041], [9.509, 9.489, 13.008], [4.132, 6.21, 10.21], [4.621, 7.228, 5.749], [2.388, 2.876, 10.14], [8.967, 0.831, 7.429], [3.803, 6.915, 12.717], [6.346, 8.41, 10.972], [2.879, 3.342, 11.613], [7.81, 8.662, 7.046], [7.625, 8.585, 8.679], [8.321, 6.677, 10.832], [3.043, 6.306, 11.424], [6.797, 9.389, 9.776], [8.011, 5.58, 8.473], [2.859, 3.557, 6.011], [8.404, 7.239, 6.517], [7.395, 7.491, 11.818], [5.014, 1.647, 7.487], [1.078, 0.724, 14.483], [9.701, 3.36, 13.067], [6.356, 9.006, 6.414], [0.539, 3.223, 8.209], [4.599, 8.04, 8.213], [5.946, 2.631, 11.538], [9.458, 4.447, 10.517], [8.876, 5.766, 15.061], [5.016, 5.669, 6.163], [3.93, 6.607, 8.639], [5.979, 1.614, 12.814], [1.224, 7.465, 9.441], [2.459, 4.869, 11.886], [9.648, 1.973, 6.48], [4.716, 5.544, 7.741], [10.188, 10.172, 11.642], [10.43, 6.488, 9.197], [6.643, 5.344, 6.079], [5.637, 10.237, 9.002], [2.336, 6.854, 8.397], [2.965, 3.714, 7.623], [6.07, 1.26, 8.634], [7.342, 3.471, 11.704], [5.19, 7.078, 13.5], [10.417, 3.417, 6.69], [4.815, 8.59, 6.683], [1.307, 9.656, 14.781], [9.85, 0.458, 8.723], [7.891, 10.421, 10.456], [10.227, 2.829, 18.118], [2.111, 2.438, 12.708], [1.776, 7.16, 10.984], [3.967, 4.629, 5.416], [7.546, 1.38, 7.987], [0.984, 8.976, 9.288], [5.694, 1.988, 14.402], [3.644, 0.997, 6.898], [3.87, 9.921, 6.468], [9.304, 4.615, 6.46], [4.515, 3.372, 11.709], [1.226, 3.705, 5.708], [9.074, 5.812, 9.696], [8.951, 3.363, 11.57], [8.76, 9.914, 6.641], [3.258, 1.998, 5.652], [9.432, 0.405, 10.305], [0.963, 9.154, 16.295], [5.972, 2.088, 10.02], [6.522, 6.492, 12.767], [8.366, 8.416, 12.732], [2.073, 2.758, 8.575], [8.462, 5.123, 19.516], [3.152, 9.064, 21.762], [8.296, 9.02, 18.348], [6.635, 2.452, 17.959], [1.4, 7.95, 22.047], [1.435, 5.157, 19.36], [4.919, 5.158, 19.487], [6.668, 7.73, 18.107], [4.943, 10.434, 19.748], [8.351, 2.468, 19.869], [3.178, 2.552, 17.886], [3.244, 5.157, 17.358], [4.966, 9.0, 18.337], [3.219, 6.217, 19.499], [10.147, 7.881, 18.027], [10.151, 0.037, 23.15], [8.399, 4.134, 23.576], [4.898, 4.134, 23.584], [4.651, 8.528, 16.329], [8.402, 1.328, 23.525], [1.402, 9.388, 23.574], [8.378, 10.403, 19.818], [1.172, 10.479, 19.486], [1.475, 2.453, 19.866], [10.15, 9.064, 21.761], [8.399, 9.386, 23.576], [4.9, 6.577, 23.526], [3.152, 5.284, 23.152], [10.147, 1.287, 21.565], [3.152, 0.033, 23.153], [1.397, 6.578, 23.519], [6.037, 3.447, 14.857], [1.396, 1.33, 23.522], [10.064, 1.244, 19.431], [10.159, 6.308, 19.41], [6.426, 0.682, 15.18], [6.65, 0.035, 23.152], [3.153, 3.814, 21.761], [8.399, 2.699, 22.05], [8.462, 7.626, 19.913], [6.646, 3.815, 21.763], [3.152, 1.287, 21.57], [4.901, 9.385, 23.579], [1.54, 3.708, 17.897], [6.645, 6.538, 21.57], [3.089, 7.615, 17.985], [6.648, 9.066, 21.76], [3.207, 10.181, 17.978], [10.15, 6.536, 21.566], [8.399, 7.95, 22.05], [6.649, 5.283, 23.154], [1.54, 9.01, 18.27], [4.827, 7.668, 19.907], [6.62, 1.105, 19.473], [4.159, 1.439, 14.731], [4.663, 9.857, 14.926], [1.403, 4.136, 23.576], [3.152, 6.537, 21.568], [4.904, 1.328, 23.528], [6.785, 5.03, 17.51], [8.402, 6.575, 23.52], [3.19, 1.204, 19.441], [6.678, 6.212, 19.39], [10.151, 3.812, 21.761], [4.9, 7.947, 22.051], [1.402, 2.698, 22.049], [10.151, 5.284, 23.149], [8.595, 8.832, 16.122], [10.047, 7.169, 16.049], [0.195, 8.768, 13.898], [4.899, 2.697, 22.053], [6.649, 1.289, 21.568], [10.085, 5.409, 17.325], [9.55, 1.915, 11.015], [2.829, 9.257, 14.456], [3.302, 6.703, 16.123], [4.96, 3.611, 18.22], [1.423, 6.629, 15.531], [6.647, 5.154, 15.505], [4.873, 2.413, 19.921], [5.01, 6.254, 14.915], [9.012, 0.26, 13.901], [5.502, 8.656, 13.68], [8.271, 3.633, 18.056], [0.318, 1.528, 12.749], [1.23, 3.484, 15.75], [8.363, 0.37, 15.846], [8.704, 2.729, 15.941], [6.657, 10.22, 17.82], [9.889, 3.991, 15.064], [2.373, 2.207, 14.674], [1.403, 7.674, 19.898]]}, "structure_after_r2SCAN": {"cell_angstrom": [10.5, 10.5, 29.0], "elements": "O Si O Si O O O Si O O Si Si O O Si Si O Si O Si O O O O O O Si O O Si Si O Si O O O O O O O O O Si O Si Si Si Si O O O O O O O O Si Si O O O O Si Si O O Si O O O O Si O O Hf O Hf O O O O O O O Hf Hf O Hf O O O O O O O O O O O Hf O Hf O O O Hf Hf O Hf O Hf O O O O Hf O O O O O Hf Hf Hf O Hf O Hf O O O O O Hf Hf O Hf Hf Hf O Hf O Hf O O O O Zr Mg O Mg O O O O Zr Mg O Zr O O Zr Mg O", "tags": "10011010111001110001011000111001110010000001100101111000100010110011111012112111111111122212211122222221211122212221212122211111222121122221112211111111111111111111", "positions_angstrom": [[9.473, 0.219, 17.34], [8.084, 5.656, 6.844], [2.458, 1.23, 8.041], [9.432, 9.444, 12.909], [4.113, 6.189, 10.212], [4.621, 7.228, 5.749], [2.407, 2.852, 10.124], [8.967, 0.831, 7.429], [3.746, 6.8, 12.739], [6.317, 8.336, 10.897], [2.881, 3.323, 11.588], [7.81, 8.662, 7.046], [7.625, 8.585, 8.679], [8.365, 6.637, 10.823], [2.991, 6.263, 11.398], [6.782, 9.374, 9.764], [8.011, 5.58, 8.473], [2.859, 3.557, 6.011], [8.404, 7.239, 6.517], [7.365, 7.424, 11.742], [5.014, 1.647, 7.487], [1.003, 0.66, 14.359], [9.736, 3.353, 12.977], [6.356, 9.006, 6.414], [0.539, 3.223, 8.209], [4.599, 8.04, 8.213], [5.932, 2.653, 11.489], [9.452, 4.392, 10.441], [8.815, 5.76, 14.823], [5.016, 5.669, 6.163], [3.93, 6.607, 8.639], [5.931, 1.561, 12.696], [1.216, 7.486, 9.429], [2.398, 4.828, 11.852], [9.648, 1.973, 6.48], [4.716, 5.544, 7.741], [10.174, 10.111, 11.588], [10.43, 6.488, 9.197], [6.643, 5.344, 6.079], [5.637, 10.237, 9.002], [2.336, 6.854, 8.397], [2.965, 3.714, 7.623], [6.07, 1.26, 8.634], [7.345, 3.451, 11.692], [5.199, 6.974, 13.386], [10.417, 3.417, 6.69], [4.815, 8.59, 6.683], [1.305, 9.595, 14.544], [9.85, 0.458, 8.723], [7.869, 10.398, 10.462], [10.265, 2.72, 17.874], [2.118, 2.379, 12.643], [1.748, 7.142, 10.981], [3.967, 4.629, 5.416], [7.546, 1.38, 7.987], [0.984, 8.976, 9.288], [5.644, 1.941, 14.28], [3.644, 0.997, 6.898], [3.87, 9.921, 6.468], [9.304, 4.615, 6.46], [4.515, 3.416, 11.699], [1.226, 3.705, 5.708], [9.096, 5.788, 9.671], [8.95, 3.33, 11.512], [8.76, 9.914, 6.641], [3.258, 1.998, 5.652], [9.42, 0.353, 10.276], [1.09, 9.002, 16.04], [5.953, 2.132, 9.976], [6.5, 6.364, 12.635], [8.288, 8.369, 12.685], [2.073, 2.758, 8.575], [8.484, 4.992, 19.265], [3.187, 8.913, 21.449], [8.341, 8.886, 18.05], [6.71, 2.287, 17.628], [1.435, 7.799, 21.734], [1.445, 5.041, 19.075], [4.936, 5.011, 19.176], [6.698, 7.602, 17.782], [5.005, 10.284, 19.427], [8.377, 2.331, 19.579], [3.24, 2.406, 17.575], [3.221, 5.036, 17.08], [5.006, 8.865, 18.008], [3.251, 6.077, 19.188], [10.184, 7.749, 17.716], [10.186, -0.114, 22.837], [8.434, 3.984, 23.263], [4.933, 3.983, 23.27], [4.559, 8.498, 16.016], [8.437, 1.178, 23.212], [1.438, 9.238, 23.261], [8.409, 10.262, 19.525], [1.205, 10.359, 19.211], [1.546, 2.329, 19.561], [10.185, 8.914, 21.448], [8.434, 9.236, 23.263], [4.935, 6.426, 23.213], [3.187, 5.133, 22.839], [10.182, 1.136, 21.252], [3.187, -0.117, 22.84], [1.432, 6.427, 23.206], [5.995, 3.392, 14.747], [1.431, 1.179, 23.209], [10.102, 1.112, 19.133], [10.166, 6.158, 19.086], [6.368, 0.615, 15.004], [6.686, -0.116, 22.839], [3.188, 3.664, 21.448], [8.434, 2.548, 21.737], [8.488, 7.488, 19.596], [6.681, 3.664, 21.45], [3.187, 1.137, 21.257], [4.936, 9.234, 23.266], [1.6, 3.558, 17.665], [6.68, 6.387, 21.257], [3.118, 7.476, 17.689], [6.683, 8.915, 21.447], [3.232, 10.046, 17.727], [10.185, 6.386, 21.253], [8.434, 7.799, 21.737], [6.684, 5.132, 22.841], [1.574, 8.876, 18.016], [4.862, 7.526, 19.586], [6.668, 0.967, 19.164], [4.119, 1.395, 14.595], [4.621, 9.807, 14.613], [1.438, 3.985, 23.263], [3.187, 6.387, 21.255], [4.939, 1.177, 23.215], [6.805, 4.898, 17.278], [8.437, 6.425, 23.207], [3.245, 1.066, 19.133], [6.691, 6.081, 19.081], [10.186, 3.662, 21.448], [4.935, 7.796, 21.738], [1.437, 2.548, 21.736], [10.186, 5.133, 22.836], [8.624, 8.784, 15.867], [10.022, 7.182, 15.698], [0.118, 8.682, 13.782], [4.934, 2.546, 21.74], [6.684, 1.138, 21.255], [10.018, 5.258, 17.025], [9.528, 1.868, 10.984], [2.795, 9.283, 14.057], [3.244, 6.57, 15.83], [5.036, 3.473, 17.872], [1.362, 6.458, 15.233], [6.731, 5.106, 15.272], [4.931, 2.274, 19.602], [5.066, 6.177, 14.813], [8.943, 0.229, 13.776], [5.527, 8.553, 13.477], [8.319, 3.521, 17.792], [0.318, 1.504, 12.636], [1.254, 3.407, 15.585], [8.298, 0.386, 15.689], [8.727, 2.698, 15.72], [6.726, 10.101, 17.497], [9.94, 4.026, 14.945], [2.343, 2.109, 14.572], [1.435, 7.54, 19.603]]}, "run_times": ["melt and quench of 2 cells with the learned potential PET-MAD, 64 runs (164 atoms): 2,145 to 4,724 s each on 4 vCPUs (AMD EPYC, Intel Xeon).", "r²SCAN relaxation, 127 runs (164 atoms): 98 to 1,416 s each on 16 vCPUs (AMD EPYC, Intel Xeon).", "HSE06 single point, 4 runs (164 atoms): 370 to 740 s each on 16 vCPUs (AMD EPYC, Intel Xeon)."]}